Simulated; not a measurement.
{"series": "The size of Cu on a site of Ta in metals", "what_changes": "the host", "about": "These values are gathered from the members' own records, and the series may have further members that aren't given here. A pair of members is compared in the methods that have both. The methods disagree on it if two put it in opposite orders, each by more than any stated margin, and it's otherwise too close to tell if one is within that margin. Signs are counted likewise. A percentage is null where the mean size is within the margin. Agreement between methods doesn't show that they're right.", "quantities": [{"quantity": "the relaxation volume, in Å³", "methods_and_checks": ["Plane-wave PAW DFT, from supercells' stresses, with each method on its own lattice. On about 4×4×4 k-points the main method (PBEsol, or RPBE in Fe, Co and Ni) missed 63 measured volumes of solutes and vacancies in elemental metals by just over 25% of their mean size on average, with every clear sign right, which narrowly fails a mark that was set beforehand. It was worst in iron and for both vacancies that were checked, whose contractions came out about twice the measured ones. No compound was checked. The series' departures from straight lines depend on the k-mesh, and are unsure."], "members": [{"member": "WC-type TaN", "PBEsol": -1.6, "r²SCAN": -1.6, "RPBE": -1.2}, {"member": "rock-salt TaC", "PBEsol": -0.6, "r²SCAN": -0.4, "RPBE": -0.2}], "agreement": {"margin": 0.7, "all methods": {"on_each_member's_sign": {"agree": 1, "disagree": 0, "too_close_to_tell": 1}, "on_each_pair's_order": {"agree": 1, "disagree": 0}}, "r²SCAN against PBEsol": {"on_each_member's_sign": {"agree": 1, "disagree": 0, "too_close_to_tell": 1}, "on_each_pair's_order": {"agree": 1, "disagree": 0}, "mean_difference": 0.1, "mean_absolute_difference_as_percent_of_the_mean_size": 9.1, "mean_absolute_difference_in_changes_between_members_as_percent_of_their_mean_size": 20.0}, "RPBE against PBEsol": {"on_each_member's_sign": {"agree": 1, "disagree": 0, "too_close_to_tell": 1}, "on_each_pair's_order": {"agree": 1, "disagree": 0}, "mean_difference": 0.4, "mean_absolute_difference_as_percent_of_the_mean_size": 36.4, "mean_absolute_difference_in_changes_between_members_as_percent_of_their_mean_size": 0.0}}}]}